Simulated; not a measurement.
{"formula": "CaIr2Ge2", "space_group": "I4/mmm", "property": "surface energy and work function", "of": {"face": "(0 0 1)", "terminations": ["Ca, with Ge at 1.29 Å beneath it as cut", "Ge, with 2 Ir at 1.29 Å beneath it as cut"]}, "method": {"name": "r²SCAN on a slab", "program": "dft", "known_error": "In our r²SCAN tests, work functions were 0.2 eV too low on average and up to 0.7 (37 faces of 16 crystals), and five elements' mean surface energies within 21% of measurement; compounds' are untested."}, "notes": ["The surface stress is rough: in our test on one face of a metal, it went from 0.8 to 1.9 N/m with the mesh and the thickness.", "The cut breaks 23.1 Ca–Ge (3.21 Å), 23.1 Ca–Ir (3.32 Å) and 5.8 Ge–Ge (2.59 Å) bonds per nm², for the two new faces together.", "The slab's two sides differ, so its energy and stress are their means, and any pair of numbers is in the order of the terminations.", "The slab is bare and stoichiometric. A learned potential (PET-OMat) chose its cut and starting positions, from which r²SCAN relaxed it, with its middle held. A reconstruction may have been missed, and no other thickness was tried.", "The values leave out spin–orbit coupling."], "structure": {"cell": {"a": 4.16, "c": 10.355}, "sites": [["Ca", "2a", 0, 0, 0], ["Ir", "4d", 0, 0.5, 0.25], ["Ge", "4e", 0, 0, 0.375]], "relaxed_in": "r²SCAN", "starting_structure": "a calculated one from the Materials Project", "slab": {"atoms": 15, "thickness_A": 15.5, "surface_cell": {"a": 4.16, "b": 4.16, "gamma": 90.0}}}, "values": {"mean_surface_energy_J_per_m2": 1.04, "work_function_eV": [2.27, 4.73], "mean_tensile_surface_stress_averaged_over_directions_N_per_m": 0.4, "outer_atoms_move_out_from_slab_middle_A": [{"Ca": -0.32}, {"Ge": -0.11}]}, "ground_state": {"method": "r²SCAN", "program": "dft", "energy_above_hull_meV_per_atom": 0, "magnetic_order": "none"}, "notes_on_the_results": {"notes": ["Another cut of this face gives 1.03 J/m²."]}, "run_times": {"this_property": ["The learned potential PET-OMat, first guess at the structure, which DFT may not use (5 atoms): 8 s on 4 vCPUs (Intel Xeon).", "The learned potential PET-OMat, screening and relaxations of candidate slabs, 3 runs (at most 112 atoms): from 35 s (1 face) to 2.2 min (13 faces) on 16 vCPUs (AMD EPYC), summing to 3.4 min.", "r²SCAN relaxation in a fixed cell (15 atoms, 81 k-points, cell with vacuum, 5 steps): 43 s on 4 vCPUs (Intel Xeon Platinum 8488C).", "r²SCAN relaxation in a fixed cell, 4 runs (cell with vacuum, 5 steps): from 28 s (30 atoms, 49 k-points) to 87 s (40 atoms, 35 k-points) on 16 vCPUs (AMD EPYC), summing to 3.6 min.", "r²SCAN single point, 5 runs: from 27 s (5 atoms, 13×13×13 k-mesh) to 60 s (10 atoms, 1,300 k-points) on 4 vCPUs, summing to 3.9 min.", "r²SCAN single point (30 atoms, 100 k-points, cell with vacuum): 4 s on one H100 GPU.", "r²SCAN single point, 4 runs: from 34 s (20 atoms, 169 k-points, cell with vacuum) to 2.1 min (30 atoms, 91 k-points, cell with vacuum) on 16 vCPUs (AMD EPYC), summing to 5.1 min.", "Together these used 3.6 vCPU-hours and 4 s of an H100.", "These runs were for 5 cuts of its faces together."]}}